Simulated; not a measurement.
{"formula": "SrIn2S4", "space_group": "Fddd", "property": "point defect", "of": {"defect": "Li on Sr's site", "site": ["Sr", "8b", 0.125, 0.125, 0.625]}, "method": {"name": "DD-RSH-CAM supercell at one k-point, with the atoms held where r²SCAN+rVV10 left them after a search in PBEsol, and corrected for its size", "program": "VASP 6.6.1, with our DFT code for the band gap and the permittivities, and pydefect 0.10.1 for the correction", "known_error": "Four deep acceptors' levels were 0.4 to 1.2 eV deeper than measured."}, "notes": ["Only the nearest neighbours are listed, so longer bonds may be left out.", "The remaining notes are on the crystal's structure and ground state.", "The gap in r²SCAN+rVV10 is typically 20 to 30% too narrow, by our tests."], "structure": {"origin_choice": 2, "cell": {"a": 13.066, "b": 20.901, "c": 21.098}, "sites": [["Sr", "8a", 0.125, 0.125, 0.125], ["Sr", "8b", 0.125, 0.125, 0.625], ["Sr", "16f", 0.125, 0.3717, 0.125], ["In", "32h", 0.0911, 0, 0.9464], ["In", "32h", 0.1242, 0.2507, 0.488], ["S", "32h", -0.0011, 0.0895, 0.9997], ["S", "32h", 0.006, 0.0016, 0.1565], ["S", "32h", 0.0014, 0.0888, 0.5], ["S", "32h", 0.0182, -0.0014, 0.6628]], "relaxed_in": "r²SCAN+rVV10", "starting_structure": "a measured one from the Crystallography Open Database"}, "values": {"host_band_gap_eV": 3.83, "stable_charges": [0, -1], "further_charges_may_be_stable": true, "transition_levels": [{"charges": "0/-1", "above_valence_band_eV": 0.74, "below_conduction_band_eV": 3.09}]}, "ground_state": {"method": "r²SCAN+rVV10", "program": "our DFT code", "energy_above_hull_meV_per_atom": 0, "magnetic_order": "none"}, "notes_on_the_results": {"notes": ["Charges from +1 to −1 were calculated, in a supercell of 56 atoms whose images lie 12.3 Å apart. There, at one mean-value k-point, away from Γ, VASP relaxed twelve defect structures with PBEsol, and then, with r²SCAN+rVV10, the best at each charge that the defect held. A relaxation stops, often at its first step in the second functional, once it is predicted to gain under 4 meV more in the first or 8 meV in the second, and that gain is counted. One that runs out of steps may have up to 50 meV left. The size correction (after Kumagai and Oba) uses a static permittivity of 8.1 to 10.9 by axis. Of three sites it is on the one that is lowest at a charge of −1, by 0.02 and 0.06 eV in PBEsol. Its other charges were started only there, and on another site its levels may differ.", "VASP then ran DD-RSH-CAM on three of the defect's structures and on the perfect cell, with the atoms held. Those are the states that were stable in r²SCAN or might become so, and the hybrid hasn't tested any other charge. The valence-band top is the perfect cell's highest level, moved by r²SCAN's step from its k-point to the true top, and the gap of 3.8 eV is DD-RSH-CAM's by our DFT code. DD-RSH-CAM's share of exact exchange falls from 100% at short range to 19% at long range, which is the inverse of the crystal's electronic permittivity, and is half way between at 0.4 Å.", "As the Fermi level rises through the gap, the defect's charge goes from 0 to −1. (0/−1) lies 0.74 eV above the valence-band top and 3.09 eV below the conduction-band bottom. No positive state was found to be stable in the gap (but no starting structure put a second hole into the first one's distortion).", "Counting from the valence-band top, the study from r²SCAN+rVV10's energies, in HSE06's gap of 3.2 eV, has (0/−1) at 0.69 eV. That puts (0/−1) 2.53 eV below HSE06's conduction-band bottom. That study's energy at a charge of 0 isn't plain r²SCAN's, whose self-interaction tends to spread a carrier. The trapped hole's energy is taken from its orbital, as calculated in the same structure without that carrier.", "At a charge of −1, it has 4 S at 2.65 to 2.80 Å, where Sr had 8 S at 3.09 to 3.18 Å (of which 4 S are now 3.67 to 3.97 Å away), and lies 1.0 Å off the site. At a charge of 0, with one unpaired electron and 70% of the atoms' spin on one S, it has 4 S at 2.63 to 2.74 Å, where Sr had 8 S at 3.09 to 3.18 Å (of which 4 S are now 3.61 to 4.24 Å away), and lies 1.1 Å off the site.", "With self-interaction taken out, the study in r²SCAN traps a hole 0.69 eV from the valence-band top, at a charge of 0. Methods can differ by half an eV or more on such a carrier, even on one structure."]}, "run_times": {"this_property": ["Our DFT code, r²SCAN DFPT permittivity and Born charges with their ground state (56 atoms, 16 k-points, further k-points of its own for the field's response): 1.8 min on 16 vCPUs (AMD EPYC).", "Our DFT code, RPA@r²SCAN dielectric matrix at one q-point with its ground state (56 atoms, 1 k-point, 6,009 empty bands, 100 eV screening cutoff): 19 min on 16 vCPUs (Intel Xeon).", "Our DFT code, DD-RSH-CAM single point (56 atoms, 4 k-points): 13 min on 32 vCPUs (AMD EPYC).", "Our DFT code, DD-RSH-CAM's screened stand-in single point with band energies (56 atoms, 4 k-points, bands at 2 k-points): 9.1 min on 32 vCPUs (AMD EPYC).", "Our DFT code, r²SCAN single point, 2 runs (56 atoms): 15 s (2×2×2 k-mesh) and 24 s (3×3×3 k-mesh) on 16 vCPUs (AMD EPYC).", "Our DFT code, r²SCAN single point with band energies, 2 runs (56 atoms, 2×2×2 k-mesh): 33 s (bands at 11 k-points) and 68 s (bands at 36 k-points) on 16 vCPUs (AMD EPYC).", "Our DFT code, HSE06 single point with band energies (56 atoms, 4 k-points, bands at 2 k-points): 4.2 min on 32 vCPUs (AMD EPYC).", "Our DFT code, r²SCAN single point with band energies (56 atoms, 3×3×3 k-mesh, bands at 4 k-points): 26 s on 16 vCPUs (AMD EPYC).", "Our DFT code, r²SCAN DFPT Γ-point phonons, permittivity and Born charges with their ground state (56 atoms, 16 k-points, further k-points of its own for the field's response): 10 min on 16 vCPUs (AMD EPYC).", "pydefect, finite-size charge corrections, 24 runs: 2 to 4 s each on 4 vCPUs, summing to 59 s.", "Its runs, timed or not, include those on the perfect crystal, and the semilocal search for the defect's structures."]}}